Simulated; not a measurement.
{"formula": "MnV(P2O7)2", "space_group": "P1", "property": "Bader charges", "method": {"name": "r²SCAN+U (U = 1.7 eV on Mn and 1 eV on V), with Bader's analysis of the density", "program": "our DFT code", "known_error": "In our tests on over 100 crystals, our DFT code's and VASP's mean charges of an element differed by 0.01 e in the median, and by about 0.3 e at most, in perchlorates, where our DFT code's match a calculation with all the electrons."}, "notes": ["Sites are numbered by element in the order of the structure's list, and are given only where an element's atoms differ by 0.05 e or more.", "A Bader charge is not an oxidation state: in a salt it's usually smaller, and in an alloy it also counts how the atoms share the space.", "Our own script averages the atoms' charges, and gives any maximum of the density on a bond between two like atoms of a non-metal or metalloid to those atoms.", "The remaining notes are on the crystal's structure and ground state.", "In our tests on oxides, the gap in r²SCAN with a U missed measured ones by 0.5 eV on average, and was about as often too wide as too narrow.", "r²SCAN+U can choose the wrong magnetic order, or give one to a crystal that really has none."], "caution": "The crystal's structure or ground state is in some doubt; see the notes after the results.", "values": {"mean_charges_e": {"Mn": 2.01, "V": 2.5, "P": 3.89, "O": -1.43}, "charges_of_unlike_sites_e": {"O1": -1.36, "O2": -1.5, "O3": -1.46, "O4": -1.38, "O5": -1.45, "O6": -1.34, "O7": -1.33, "O8": -1.35, "O9": -1.45, "O10": -1.58, "O11": -1.34, "O12": -1.44, "O13": -1.58, "O14": -1.5}, "mean_basin_volumes_Å3": {"Mn": 7.8, "V": 6.1, "P": 2.8, "O": 15.6}}, "structure": {"cell": {"a": 4.759, "b": 6.994, "c": 7.987, "alpha": 87.37, "beta": 88.47, "gamma": 73.11}, "sites": [["Mn", "1a", -0.0026, 0.0016, 0.0017], ["V", "1a", 0.4259, 0.544, 0.5021], ["P", "1a", 0.4498, 0.1571, 0.7668], ["P", "1a", 0.6073, 0.765, 0.1802], ["P", "1a", 0.8171, 0.7675, 0.6909], ["P", "1a", 0.9941, 0.3765, 0.2733], ["O", "1a", 0.0558, 0.7126, 0.5534], ["O", "1a", 0.0872, 0.1865, 0.1863], ["O", "1a", 0.1675, 0.1089, 0.811], ["O", "1a", 0.2546, 0.4458, 0.3284], ["O", "1a", 0.3701, 0.8104, 0.0524], ["O", "1a", 0.3796, 0.3482, 0.6524], ["O", "1a", 0.4836, 0.7443, 0.3599], ["O", "1a", 0.603, 0.6417, 0.672], ["O", "1a", 0.6279, 0.1717, 0.9162], ["O", "1a", 0.6363, 0.9933, 0.6412], ["O", "1a", 0.7892, 0.38, 0.4287], ["O", "1a", 0.7975, 0.9033, 0.1836], ["O", "1a", 0.8081, 0.5437, 0.1454], ["O", "1a", 0.9334, 0.7574, 0.8618]], "relaxed_in": "r²SCAN+U (U = 1.7 eV on Mn and 1 eV on V)", "starting_structure": "a calculated one from the Materials Project"}, "ground_state": {"method": "r²SCAN+U", "program": "our DFT code", "energy_above_hull_meV_per_atom": 28, "magnetic_order": "ferromagnetic", "kind_of_order_is_decided_in_this_method": false}, "notes_on_the_results": {"notes": ["The basins leave out 4% of the cell, where the density is under 0.001 electrons per bohr³.", "The remaining notes are on the crystal's structure and ground state.", "The magnetic order is undecided, since the lowest states are too close to rank with confidence.", "The gap depends on the order: in r²SCAN+U and on the same k-points, another state, with opposed spins and no net moment, has a gap that is 0.06 eV wider."]}, "run_times": {"this_property": ["Our DFT code, r²SCAN+U single point with Bader charges (20 atoms, 192 k-points, spin-polarised): 2.2 min on 16 vCPUs (AMD EPYC)."]}}